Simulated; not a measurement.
{"formula": "RbPtF6", "space_group": "P-1", "property": "orbital make-up of the electronic states", "method": {"name": "r²SCAN, with Löwdin's projections of the states", "program": "our DFT code", "known_error": "In our tests on 61 crystals, our DFT code and VASP agreed within 0.05 eV on a centre and 1 point on a share nine times in ten, but another choice of orbitals often changes a share by 10 to 60% of itself, and typically moves a centre by 0.1 eV, or by 0.3 for an early metal's d and 0.7 for a metal's p."}, "notes": ["Our DFT code projects the states on free atoms' orbitals, made orthogonal by Löwdin's method, and our own script averages over energy, so counts and shares are approximate.", "A shell's centre is the mean energy of the middle 80% of its filled states, over all its element's atoms, and its marks are the means around their 10% and 90% points. Its count includes its share of the bonds, so a formally empty shell has one too.", "What a shell has below the lowest energy that is counted, as in the 2s bands of N, O and F, is left out, so its count can be short.", "Energies are from the valence-band top, and states are counted down to −12 eV, or −17 for Rb 4p. A shell may have gaps between its marks, so its centre is a mean and needn't be a level. Weight in a distant band can pull a mark far out, and the centre too.", "The shares of the highest filled and the lowest empty state are means over any states that are degenerate with them. Those within 0.3 eV can differ, since a flatter band nearby can outweigh that state.", "The rest of the states lies in shells that aren't named, such as most elements' outer s, or in no orbital, as between the atoms. Most metals' empty p shells aren't projected on, so their neighbours' counts and shares take in part of that weight.", "These states are calculated without spin–orbit coupling, which would split Pt 5d and Rb 4p, and could mix or swap the make-up of the band edges.", "The remaining notes are on the crystal's structure and ground state.", "The ground state's two gaps alone don't show whether spin–orbit coupling has inverted the bands.", "The magnetic orders were compared without spin–orbit coupling, which is strong on Pt, and can change which is lowest.", "r²SCAN can choose the wrong magnetic order, or give one to a crystal that really has none."], "caution": "The crystal's structure or ground state is in some doubt; see the notes after the results.", "structure": {"cell": {"a": 4.957, "b": 5.03, "c": 5.164, "alpha": 97.65, "beta": 96.49, "gamma": 97.59}, "sites": [["Rb", "1a", 0, 0, 0], ["Pt", "1h", 0.5, 0.5, 0.5], ["F", "2i", 0.1811, 0.5795, 0.308], ["F", "2i", 0.2933, 0.1826, 0.5722], ["F", "2i", 0.425, 0.7088, 0.8168]], "relaxed_in": "r²SCAN", "starting_structure": "a calculated one from the Alexandria database"}, "values": {"filled_shells": {"Rb 4p": {"electrons_per_atom": 6.0, "centre_eV": -7.52, "lower_mark_eV": -7.6, "upper_mark_eV": -6.7}, "Pt 5d": {"electrons_per_atom": 7.0, "centre_eV": -4.42, "lower_mark_eV": -6.8, "upper_mark_eV": -0.2}, "F 2p": {"electrons_per_atom": 5.5, "centre_eV": -3.15, "lower_mark_eV": -6.0, "upper_mark_eV": -1.3}}, "shares_within_0.3_eV_of_the_valence_band_top_percent": {"F 2p": 55, "Pt 5d": 43, "the rest": 2}, "shares_within_0.3_eV_of_the_conduction_band_bottom_percent": {"F 2p": 52, "Pt 5d": 47, "the rest": 1}, "shares_of_the_highest_filled_state_percent": {"F 2p": 57, "Pt 5d": 41, "the rest": 1}, "shares_of_the_lowest_empty_state_percent": {"F 2p": 50, "Pt 5d": 49, "the rest": 2}, "other_spins_edge_below_the_valence_band_top_eV": 0.21, "other_spins_edge_above_the_conduction_band_bottom_eV": 3.23, "top_and_bottom_have_opposite_spins": false}, "ground_state": {"method": "r²SCAN", "program": "our DFT code", "energy_above_hull_meV_per_atom": 0, "magnetic_order": "ferromagnetic", "kind_of_order_is_decided_in_this_method": false}, "notes_on_the_results": {"notes": ["The highest energy at which Rb 4p holds most of the states is −7.39 eV, and the next band begins 0.25 eV above that.", "The remaining notes are on the crystal's structure and ground state.", "The crystal's relaxation began in space group C2/m with 8 atoms in the primitive cell, and didn't keep that symmetry.", "The magnetic order is undecided, since the lowest states are too close to rank with confidence.", "Without a U, the gap in r²SCAN of a compound with moments on an open d shell can be several times too narrow.", "Spin–orbit coupling takes the ground state's largest spin moment from 0.39 to 0.20 μB."]}, "run_times": {"this_property": ["Our DFT code, r²SCAN single point with density of states (16 atoms, 196 k-points, 792-point k-mesh for the density of states, spin-polarised): 2.5 min on 16 vCPUs (Intel Xeon)."]}}